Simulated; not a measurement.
{"formula": "MgHg4Se5", "space_group": "P3m1", "property": "relaxed structure and formation energy", "method": {"name": "r²SCAN+rVV10", "program": "dft", "known_error": "On compounds with a large volume per atom in our tests, it missed measured formation enthalpies by 0.06 eV per atom and volumes by 1.7% on average. Its competing phases and elements may have used any of our builds. Put on one zero, their energies agreed within 0.13 meV per atom in nine of ten, but about one magnetic run in fifty ended in another state."}, "notes": ["A learned potential took the relaxation's first steps, and DFT finished it. No distortion of lower symmetry was looked for, except any that an order of spins or orbitals brings, so the crystal may be unstable against one.", "The values with spin–orbit coupling rest on a further run, with no atom moved. All the others leave it out.", "The hull is built from a list of measured and predicted phases of these elements, in the same method. Most of those were relaxed by a learned potential and then loosely by DFT, which in a few left the potential's cell as it was.", "A label such as Mg1 counts that element's sites, in the structure's order.", "The formation energy is relative to hcp Mg, solid Hg and trigonal Se.", "Our list of phases has no other structure of this formula, so none was compared."], "caution": "Some of these results are doubtful; see the notes after them.", "structure": {"cell": {"a": 4.318, "c": 35.222}, "sites": [["Mg", "1a", 0, 0, 0], ["Mg", "1a", 0, 0, 0.1955], ["Hg", "1a", 0, 0, 0.3935], ["Hg", "1a", 0, 0, 0.5964], ["Hg", "1a", 0, 0, 0.7994], ["Hg", "1b", "1/3", "2/3", 0.0958], ["Hg", "1b", "1/3", "2/3", 0.2916], ["Hg", "1b", "1/3", "2/3", 0.4949], ["Hg", "1b", "1/3", "2/3", 0.6979], ["Hg", "1b", "1/3", "2/3", 0.9006], ["Se", "1a", 0, 0, 0.1222], ["Se", "1a", 0, 0, 0.3178], ["Se", "1a", 0, 0, 0.5208], ["Se", "1a", 0, 0, 0.7237], ["Se", "1a", 0, 0, 0.9266], ["Se", "1b", "1/3", "2/3", 0.0201], ["Se", "1b", "1/3", "2/3", 0.2157], ["Se", "1b", "1/3", "2/3", 0.4193], ["Se", "1b", "1/3", "2/3", 0.6223], ["Se", "1b", "1/3", "2/3", 0.8251]], "relaxed_in": "r²SCAN+rVV10", "before_relaxation": {"source": "a calculated one from the Alexandria database", "space_group": "P3m1", "cell": {"a": 4.395, "c": 35.798}, "sites": [["Mg", "1a", 0, 0, 0], ["Mg", "1a", 0, 0, 0.1945], ["Hg", "1a", 0, 0, 0.3922], ["Hg", "1a", 0, 0, 0.5958], ["Hg", "1a", 0, 0, 0.7996], ["Hg", "1b", "1/3", "2/3", 0.0954], ["Hg", "1b", "1/3", "2/3", 0.2901], ["Hg", "1b", "1/3", "2/3", 0.494], ["Hg", "1b", "1/3", "2/3", 0.6976], ["Hg", "1b", "1/3", "2/3", 0.9012], ["Se", "1a", 0, 0, 0.1216], ["Se", "1a", 0, 0, 0.3164], ["Se", "1a", 0, 0, 0.5199], ["Se", "1a", 0, 0, 0.7236], ["Se", "1a", 0, 0, 0.9269], ["Se", "1b", "1/3", "2/3", 0.0196], ["Se", "1b", "1/3", "2/3", 0.2142], ["Se", "1b", "1/3", "2/3", 0.4181], ["Se", "1b", "1/3", "2/3", 0.6217], ["Se", "1b", "1/3", "2/3", 0.8253]]}}, "values": {"formation_energy_eV_per_atom": -0.464, "energy_above_hull_meV_per_atom": 33, "cohesive_energy_eV_per_atom": 2.29, "band_gap_eV": 0.0, "states_at_fermi_level_per_eV_per_atom": 0.006, "unenhanced_sommerfeld_coefficient_mJ_per_K2_per_mol_of_atoms": 0.013, "density_g_per_cm3": 7.13, "volume_Å3_per_atom": 28.43, "magnetic_order": "none", "formation_energy_with_spin_orbit_eV_per_atom": -0.474, "band_gap_with_spin_orbit_eV": 0.0, "states_at_fermi_level_with_spin_orbit_per_eV_per_atom": 0.0, "dimensions_of_bonding": 3, "is_polar": true, "nearest_neighbours_Å": {"Mg–Se": 2.58, "Hg–Se": 2.65}, "neighbours": {"Mg1 and Mg2": "4 Se at 2.58 to 2.59 Å [MgSe₄ tetrahedron, angles 106 to 113°]", "Hg1, Hg2, Hg3, Hg4, Hg5, Hg6, Hg7 and Hg8": "4 Se at 2.65 to 2.67 Å [HgSe₄ tetrahedron]", "Se1 and Se5": "1 Mg at 2.58 Å and 3 Hg at 2.66 Å", "Se2, Se3, Se4, Se8, Se9 and Se10": "4 Hg at 2.65 to 2.67 Å", "Se6 and Se7": "3 Mg at 2.59 Å and 1 Hg at 2.67 Å"}, "lowest_mixture_of_other_formulas": [{"formula": "HgSe", "space_group": "P3_221", "share_of_atoms": 0.8, "formation_energy_eV_per_atom": -0.254, "structure_is_from": "the Materials Project"}, {"formula": "MgSe", "space_group": "Fm-3m", "share_of_atoms": 0.2, "formation_energy_eV_per_atom": -1.473, "structure_is_from": "the Materials Project"}], "energy_above_that_mixture_meV_per_atom": 33}, "notes_on_the_results": {"notes": ["The states at the Fermi level are averaged over about 0.1 eV. The mesh of k-points doesn't resolve so few, so they and the Sommerfeld coefficient are only rough.", "Through its 4 Se, each Mg shares corners with 6 Mg (Mg–Se–Mg 113°) and 6 Hg. Through its 4 Se, each Hg shares corners with 0 to 6 Mg and 6 to 12 Hg (Hg–Se–Hg 108 to 110°).", "The HgSe in the mixture lies 24 meV per atom below its usual form, which is in space group F-43m (COD 9000047).", "The relaxed crystal is itself among the listed phases, one from Alexandria.", "No lower state came from starting with parallel spins.", "Any gap is under 0.05 eV, as the valence and conduction bands touch or nearly do.", "With spin–orbit coupling it has no gap, as the valence and conduction bands touch. Without it there is none, as they touch.", "Its bands, in r²SCAN+rVV10, touch or overlap only slightly, and that functional can close a real gap."]}, "run_times": {"relaxation_and_ground_state": ["The learned potential PET-MAD, first guess at the structure, which DFT may not use (20 atoms): 14 s on 4 vCPUs (AMD EPYC).", "r²SCAN+rVV10 single point, 2 runs (20 atoms): 42 s (64 k-points, light settings) and 73 s (27 k-points, spin-polarised) on 4 vCPUs (AMD EPYC).", "r²SCAN+rVV10 single point, 3 runs (20 atoms): from 18 s (64 k-points, spin-polarised, light settings) to 28 s (225 k-points) on 16 vCPUs (AMD EPYC), summing to 72 s.", "r²SCAN+rVV10 relaxation (20 atoms, 144 k-points, 5 steps): 46 s on 16 vCPUs (AMD EPYC).", "r²SCAN+rVV10 single point with band energies, 2 runs (20 atoms, 144 k-points): 25 s (bands at 4 k-points) and 73 s (bands at 60 k-points) on 16 vCPUs (AMD EPYC).", "r²SCAN+rVV10 single point with density of states (20 atoms, 49 k-points, 392-point k-mesh for the density of states): 50 s on 16 vCPUs (AMD EPYC).", "r²SCAN+rVV10+SOC single point with density of states (20 atoms, 49 k-points, 392-point k-mesh for the density of states): 12 min on 16 vCPUs (AMD EPYC).", "r²SCAN+rVV10+SOC single point with band energies (20 atoms, 49 k-points, bands at 7 k-points): 53 s on 16 vCPUs (AMD EPYC).", "Together these used 4.8 vCPU-hours."]}}